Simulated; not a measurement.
{"formula": "La6AuGa", "space_group": "I4/mmm", "property": "electric field gradients and quadrupole couplings", "method": {"name": "r²SCAN", "program": "dft", "known_error": "These runs use's own PAW data, which differ from the ground state's."}, "notes": ["The gradients are for atoms at rest. Vzz is the tensor's principal value of largest size. A coupling is the size of eQVzz/h, for the isotope's tabulated quadrupole moment Q (Stone, IAEA, INDC(NDS)-0833, 2021). A site's number counts its element's sites in the structure's order.", "Spin–orbit coupling is left out, which can move the gradients at and beside Au. In our tests it moved some heavy elements' by next to nothing, and Bi's in Bi₂Se₃ by over half."], "caution": "Some of these results are doubtful; see the notes after them.", "structure": {"cell": {"a": 5.549, "c": 16.072}, "sites": [["La", "4e", 0, 0, 0.2785], ["La", "8g", 0, 0.5, 0.1061], ["Au", "2a", 0, 0, 0], ["Ga", "2b", 0, 0, 0.5]], "relaxed_in": "r²SCAN", "starting_structure": "a calculated one from the Alexandria database"}, "values": {"sites": {"La1": {"Vzz_1e21_V_per_m2": -2.88, "asymmetry": 0.0, "isotope": "139La", "quadrupole_coupling_size_MHz": 14.3, "highest_NQR_line_MHz": 3.07}, "La2": {"Vzz_1e21_V_per_m2": -13.5, "asymmetry": 0.15, "isotope": "139La", "quadrupole_coupling_size_MHz": 67.3, "highest_NQR_line_MHz": 14.4}, "Au": {"Vzz_1e21_V_per_m2": -6.09, "asymmetry": 0.0, "Vzz_axis": "along c", "isotope": "197Au", "quadrupole_coupling_size_MHz": 80.6, "highest_NQR_line_MHz": 40.3}, "Ga": {"Vzz_1e21_V_per_m2": -2.93, "asymmetry": 0.0, "isotope": "69Ga", "quadrupole_coupling_size_MHz": 12.1, "highest_NQR_line_MHz": 6.07}}}, "ground_state": {"method": "r²SCAN", "program": "dft", "energy_above_hull_meV_per_atom": 71, "magnetic_order": null}, "notes_on_the_results": {"notes": ["By Löwdin's projections in the DFT code, Au's d orbitals hold 9.61 electrons, and dxy + dx²−y² − (dxz + dyz)/2 − dz² is 0.00, with z along the axis of Vzz. These counts move charge from anions to cations, so they compare only between sites with like neighbours, and to about 0.03 electron. A positive imbalance makes Vzz more positive, but uneven p orbitals, which aren't counted, often outweigh it.", "The gradient at Au is less sure than the known error says. Those of linear gold(I) were 11 to 38% too small, and those of square-planar gold(III) up to 1.9 mm/s off, most of all where the measured one is near zero.", "At La1, La2 and Ga, a coarser mesh of k-points may change the gradient by up to a quarter, or by 0.04 × 10²¹ V/m² where it is small."]}, "run_times": {"this_property": ["r²SCAN single point with electric field gradients (8 atoms, 1,728 k-points): 1.8 min on 4 vCPUs (Intel Xeon).", "r²SCAN single point with electric field gradients on a coarser k-mesh as a check (8 atoms, 800 k-points): 70 s on 4 vCPUs (Intel Xeon).", "r²SCAN single point (8 atoms, 392 k-points): 30 s on 4 vCPUs (AMD EPYC).", "Together these used 14 vCPU-minutes."]}}